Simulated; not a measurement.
{"formula": "BaGaWO5", "space_group": "C2/c", "property": "magnetic ground state among collinear orders", "method": {"name": "r²SCAN+U (U = 3 eV on W)", "program": "dft", "known_error": "On oxides and halides with a U in our tests, it told rightly whether a magnet has a net moment or is an antiferromagnet in 158 of 184, missed measured ordered moments by 0.3 μB on average, and gave an order to 10 of 11 that really have none. Its competing phases and elements may have used any of our builds. Put on one zero, their energies agreed within 0.13 meV per atom in nine of ten, but about one magnetic run in fifty ended in another state."}, "notes": ["The moments are spins alone, and a site's is that within a sphere whose radius is about 0.4 of its atom's shortest bond. That holds only a third to three quarters of a 4d or 5d ion's spin.", "The values with spin–orbit coupling rest on a further run, with no atom moved and the spins started along c. All the others leave it out.", "The gap in r²SCAN+U may be too narrow, but a U on Mo or W can also open a gap in a crystal that is really a metal.", "The magnetic orders were compared without spin–orbit coupling, which is strong on W, and can change which is lowest.", "A U can give moments to a compound with one d electron that really has none, as it does the metal SrVO₃, and VO₂, whose ions really pair."], "caution": "Some of these results are doubtful; see the notes after them.", "structure": {"cell": {"a": 7.037, "b": 9.451, "c": 7.573, "beta": 114.07}, "sites": [["Ba", "4e", 0, 0.3294, 0.25], ["Ga", "4e", 0, 0.6929, 0.25], ["W", "4a", 0, 0, 0], ["O", "4e", 0, 0.0465, 0.25], ["O", "8f", 0.0877, 0.1988, 0.595], ["O", "8f", 0.2101, 0.4318, 0.8996]], "relaxed_in": "r²SCAN+U (U = 3 eV on W)", "starting_structure": "a calculated one from the Alexandria database"}, "values": {"magnetic_order": "antiferromagnetic", "kind_of_order_is_decided_in_this_method": true, "net_moment_μB_per_formula_unit": 0.0, "site_moments_μB": {"W": [0.46, -0.46]}, "with_spin_orbit": {"sizes_of_spin_moments_μB": {"W": 0.44}}, "without_it_on_the_same_k_points": {"sizes_of_spin_moments_μB": {"W": 0.45}}, "list_of_orders": [{"order": "the ground state's order (spins opposed in none of the W–W pairs at 3.79 Å and all at 5.89 Å)", "energy_meV_per_magnetic_atom": -1.9}, {"order": "spins opposed in none of the W–W pairs at 3.79 Å and half at 5.89 Å", "energy_meV_per_magnetic_atom": -0.9}, {"order": "parallel spins", "energy_meV_per_magnetic_atom": 0}, {"order": "spins opposed in half of the W–W pairs at 3.79 Å and all at 5.89 Å", "energy_meV_per_magnetic_atom": 11.1}, {"order": "spins opposed in all of the W–W pairs at 3.79 Å and all at 5.89 Å", "energy_meV_per_magnetic_atom": 24}]}, "ground_state": {"method": "r²SCAN+U", "program": "dft", "energy_above_hull_meV_per_atom": 92}, "notes_on_the_results": {"notes": ["By their coarse meshes of k-points, the list's energies can be several meV off.", "The lowest calculated mixture of competing phases rests on the fitted energy of W, with which that metal's compounds are usually off by 0.1 eV for each of its atoms, and seldom by over 0.3. Alloys and other metal-rich compounds of W are left out in r²SCAN+U, and one of them might lower the mixture.", "Spins are parallel out to 3.79 Å, and opposed in all of the W–W pairs at 5.89 Å and in all at 6.18 Å. The spins form alternating (010) layers, 4.7 Å apart. The pairs that O bridges at over 140° are W–O–W at 3.79 Å (154°), all parallel.", "This is the lowest state found from nine collinear starts. The list's distances and energies, per W, are from rougher runs with fewer k-points, on the structure relaxed from parallel spins. With the full k-points, and relaxed only where that promised a gain, this state lies 1.9 meV per W below parallel spins. Relaxing this order promised next to no gain, so its structure is the one to which the parallel start relaxed. The list leaves out further states, from +11.6 up.", "The electrons with a U may settle in several states, and this is the lowest that a search found in this cell."]}}